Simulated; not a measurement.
{"formula": "Cs3Fe2Br9", "space_group": "P6_3/mmc", "property": "infrared spectrum", "method": {"name": "r²SCAN+U+rVV10 (U = 2.5 eV on Fe), from the harmonic vibrations at Γ and the Born charges, with those charges from Berry phases, and with the electronic permittivity in HSE06", "program": "dft", "known_error": "In our tests of r²SCAN on 200 measured infrared and Raman lines of 41 crystals, half of the frequencies were within 1.6% and nine in ten within 7%, soft ones worst, but no intensity was compared with a measurement; none of those tests was on a magnet."}, "notes": ["In our tests HSE06's electronic permittivity was 5% below the measured one in MnO, and 7 to 25% below PBEsol+U's in four oxides.", "By symmetry, the optical modes are 5A1g + 6E1g + 8E2g, seen in Raman spectra alone; 5A2u + 7E1u, seen in infrared spectra alone; and A1u + 2A2g + 6B1g + 2B1u + B2g + 5B2u + 6E2u, seen in neither.", "Only a few kinds of bond are examined in naming a mode's motion, so it may also stretch others.", "The magnetic order has less symmetry than the atoms, and the modes are averaged over its domains, so any splitting that it causes is left out.", "The lines are at their harmonic, transverse frequencies. Stability away from Γ wasn't calculated. Intensities are areas, averaged over directions and for a mole of the formula as it's written. A relative one has the largest as 100, and is null where symmetry forbids the line. Brackets give the direction of the field that is absorbed. Only the main shares of the kinetic energy are given.", "The remaining notes are on the crystal's structure and ground state.", "In our tests on five chlorides and bromides, the gap in r²SCAN with a U was up to 1.5 eV too narrow.", "r²SCAN+U+rVV10 can choose the wrong magnetic order, or give one to a crystal that really has none."], "structure": {"cell": {"a": 7.524, "c": 18.628}, "sites": [["Cs", "2b", 0, 0, 0.25], ["Cs", "4f", "1/3", "2/3", 0.0802], ["Fe", "4f", "1/3", "2/3", 0.6548], ["Br", "6h", 0.5113, 0.0226, 0.25], ["Br", "12k", 0.1715, 0.343, 0.5875]], "relaxed_in": "r²SCAN+U+rVV10 (U = 2.5 eV on Fe)", "starting_structure": "a measured one from the Crystallography Open Database"}, "values": {"infrared_active_lines": 12, "strongest_line_cm-1": 236, "its_intensity_km_per_mol": 594, "total_intensity_km_per_mol": 1306, "highest_polar_longitudinal_frequency_cm-1": 256, "lines": [{"frequency_cm-1": 20, "symmetry": "E2g", "relative_intensity": null, "raman_active": true, "kinetic_energy": "Br 61%, Cs 29%", "motion": "shifts Fe₂Br₉ groups"}, {"frequency_cm-1": 24, "symmetry": "E2u", "relative_intensity": null, "raman_active": false, "kinetic_energy": "Br 56%, Cs 39%", "motion": "turns Fe₂Br₉ groups"}, {"frequency_cm-1": 34, "symmetry": "E1g", "relative_intensity": null, "raman_active": true, "kinetic_energy": "Br 66%, Cs 27%", "motion": "turns Fe₂Br₉ groups"}, {"frequency_cm-1": 36, "symmetry": "B1g", "relative_intensity": null, "raman_active": false, "kinetic_energy": "Br 53%, Cs 39%", "motion": "shifts Fe₂Br₉ groups"}, {"frequency_cm-1": 46, "symmetry": "A2g", "relative_intensity": null, "raman_active": false, "kinetic_energy": "Br 100%", "motion": "turns Fe₂Br₉ groups"}, {"frequency_cm-1": 46, "symmetry": "E1u (⊥ c)", "relative_intensity": 1, "raman_active": false, "kinetic_energy": "Cs 70%, Br 29%"}, {"frequency_cm-1": 47, "symmetry": "A1g", "relative_intensity": null, "raman_active": true, "kinetic_energy": "Cs 95%"}, {"frequency_cm-1": 49, "symmetry": "E2g", "relative_intensity": null, "raman_active": true, "kinetic_energy": "Cs 87%"}, {"frequency_cm-1": 50, "symmetry": "B1g", "relative_intensity": null, "raman_active": false, "kinetic_energy": "Cs 97%"}, {"frequency_cm-1": 51, "symmetry": "B1u", "relative_intensity": null, "raman_active": false, "kinetic_energy": "Br 100%", "motion": "turns Fe₂Br₉ groups"}, {"frequency_cm-1": 51, "symmetry": "B2u", "relative_intensity": null, "raman_active": false, "kinetic_energy": "Cs 87%"}, {"frequency_cm-1": 53, "symmetry": "A2u (∥ c)", "relative_intensity": 4, "raman_active": false, "kinetic_energy": "Cs 97%"}, {"frequency_cm-1": 53, "symmetry": "E1g", "relative_intensity": null, "raman_active": true, "kinetic_energy": "Cs 62%, Br 37%"}, {"frequency_cm-1": 57, "symmetry": "A2u (∥ c)", "relative_intensity": 6, "raman_active": false, "kinetic_energy": "Cs 67%, Br 26%"}, {"frequency_cm-1": 57, "symmetry": "B2g", "relative_intensity": null, "raman_active": false, "kinetic_energy": "Br 100%", "motion": "bends Fe₂Br₉ groups"}, {"frequency_cm-1": 58, "symmetry": "E2g", "relative_intensity": null, "raman_active": true, "kinetic_energy": "Br 84%, Cs 15%", "motion": "bends Fe₂Br₉ groups"}, {"frequency_cm-1": 59, "symmetry": "B1g", "relative_intensity": null, "raman_active": false, "kinetic_energy": "Cs 59%, Br 28%"}, {"frequency_cm-1": 60, "symmetry": "E2u", "relative_intensity": null, "raman_active": false, "kinetic_energy": "Cs 56%, Br 34%"}, {"frequency_cm-1": 61, "symmetry": "E1u (⊥ c)", "relative_intensity": 14, "raman_active": false, "kinetic_energy": "Cs 66%, Br 30%"}, {"frequency_cm-1": 63, "symmetry": "A1u", "relative_intensity": null, "raman_active": false, "kinetic_energy": "Br 100%", "motion": "bends Fe₂Br₉ groups"}, {"frequency_cm-1": 63, "symmetry": "E2g", "relative_intensity": null, "raman_active": true, "kinetic_energy": "Cs 56%, Br 40%"}, {"frequency_cm-1": 67, "symmetry": "E1u (⊥ c)", "relative_intensity": 4, "raman_active": false, "kinetic_energy": "Br 79%, Cs 20%", "motion": "bends Fe₂Br₉ groups"}, {"frequency_cm-1": 69, "symmetry": "E1g", "relative_intensity": null, "raman_active": true, "kinetic_energy": "Br 71%, Fe 26%", "motion": "stretches Fe–Br antisymmetrically"}, {"frequency_cm-1": 72, "symmetry": "E2u", "relative_intensity": null, "raman_active": false, "kinetic_energy": "Br 80%, Fe 19%", "motion": "stretches Fe–Br antisymmetrically"}, {"frequency_cm-1": 77, "symmetry": "A2g", "relative_intensity": null, "raman_active": false, "kinetic_energy": "Br 100%", "motion": "bends Fe₂Br₉ groups"}, {"frequency_cm-1": 78, "symmetry": "B1u", "relative_intensity": null, "raman_active": false, "kinetic_energy": "Br 100%", "motion": "bends Fe₂Br₉ groups"}, {"frequency_cm-1": 85, "symmetry": "B2u", "relative_intensity": null, "raman_active": false, "kinetic_energy": "Br 78%", "motion": "bends Fe₂Br₉ groups"}, {"frequency_cm-1": 88, "symmetry": "E2u", "relative_intensity": null, "raman_active": false, "kinetic_energy": "Br 98%", "motion": "bends Fe₂Br₉ groups"}, {"frequency_cm-1": 88, "symmetry": "A1g", "relative_intensity": null, "raman_active": true, "kinetic_energy": "Br 88%", "motion": "bends Fe₂Br₉ groups"}, {"frequency_cm-1": 91, "symmetry": "E1u (⊥ c)", "relative_intensity": 0, "raman_active": false, "kinetic_energy": "Br 92%", "motion": "bends Fe₂Br₉ groups"}, {"frequency_cm-1": 92, "symmetry": "E1g", "relative_intensity": null, "raman_active": true, "kinetic_energy": "Br 94%", "motion": "bends Fe₂Br₉ groups"}, {"frequency_cm-1": 94, "symmetry": "E2g", "relative_intensity": null, "raman_active": true, "kinetic_energy": "Br 92%", "motion": "bends Fe₂Br₉ groups"}, {"frequency_cm-1": 113, "symmetry": "A2u (∥ c)", "relative_intensity": 3, "raman_active": false, "kinetic_energy": "Br 89%", "motion": "bends Fe₂Br₉ groups"}, {"frequency_cm-1": 114, "symmetry": "E2g", "relative_intensity": null, "raman_active": true, "kinetic_energy": "Br 88%", "motion": "stretches Fe–Br"}, {"frequency_cm-1": 114, "symmetry": "B1g", "relative_intensity": null, "raman_active": false, "kinetic_energy": "Br 92%", "motion": "bends Fe₂Br₉ groups"}, {"frequency_cm-1": 116, "symmetry": "E1u (⊥ c)", "relative_intensity": 6, "raman_active": false, "kinetic_energy": "Br 91%", "motion": "stretches Fe–Br"}, {"frequency_cm-1": 117, "symmetry": "E1g", "relative_intensity": null, "raman_active": true, "kinetic_energy": "Br 93%", "motion": "bends Fe₂Br₉ groups"}, {"frequency_cm-1": 118, "symmetry": "E2u", "relative_intensity": null, "raman_active": false, "kinetic_energy": "Br 92%", "motion": "bends Fe₂Br₉ groups"}, {"frequency_cm-1": 118, "symmetry": "E2g", "relative_intensity": null, "raman_active": true, "kinetic_energy": "Br 95%", "motion": "bends Fe₂Br₉ groups"}, {"frequency_cm-1": 119, "symmetry": "E1u (⊥ c)", "relative_intensity": 2, "raman_active": false, "kinetic_energy": "Br 92%", "motion": "bends Fe₂Br₉ groups"}, {"frequency_cm-1": 125, "symmetry": "B2u", "relative_intensity": null, "raman_active": false, "kinetic_energy": "Br 84%, Fe 15%", "motion": "bends Fe₂Br₉ groups"}, {"frequency_cm-1": 126, "symmetry": "A1g", "relative_intensity": null, "raman_active": true, "kinetic_energy": "Br 83%, Fe 17%", "motion": "bends Fe₂Br₉ groups"}, {"frequency_cm-1": 153, "symmetry": "A2u (∥ c)", "relative_intensity": 23, "raman_active": false, "kinetic_energy": "Br 73%, Fe 27%", "motion": "stretches Fe–Br"}, {"frequency_cm-1": 163, "symmetry": "B1g", "relative_intensity": null, "raman_active": false, "kinetic_energy": "Br 86%", "motion": "stretches Fe–Br"}, {"frequency_cm-1": 165, "symmetry": "B2u", "relative_intensity": null, "raman_active": false, "kinetic_energy": "Br 94%", "motion": "stretches Fe–Br symmetrically"}, {"frequency_cm-1": 166, "symmetry": "A1g", "relative_intensity": null, "raman_active": true, "kinetic_energy": "Br 93%", "motion": "stretches Fe–Br symmetrically"}, {"frequency_cm-1": 210, "symmetry": "A2u (∥ c)", "relative_intensity": 56, "raman_active": false, "kinetic_energy": "Br 51%, Fe 49%", "motion": "stretches Fe–Br"}, {"frequency_cm-1": 213, "symmetry": "E1g", "relative_intensity": null, "raman_active": true, "kinetic_energy": "Fe 61%, Br 39%", "motion": "stretches Fe–Br antisymmetrically"}, {"frequency_cm-1": 218, "symmetry": "E2u", "relative_intensity": null, "raman_active": false, "kinetic_energy": "Fe 60%, Br 40%", "motion": "stretches Fe–Br antisymmetrically"}, {"frequency_cm-1": 230, "symmetry": "E2g", "relative_intensity": null, "raman_active": true, "kinetic_energy": "Fe 72%, Br 28%", "motion": "stretches Fe–Br"}, {"frequency_cm-1": 236, "symmetry": "B1g", "relative_intensity": null, "raman_active": false, "kinetic_energy": "Fe 61%, Br 38%", "motion": "stretches Fe–Br"}, {"frequency_cm-1": 236, "symmetry": "E1u (⊥ c)", "relative_intensity": 100, "raman_active": false, "kinetic_energy": "Fe 71%, Br 29%", "motion": "stretches Fe–Br"}, {"frequency_cm-1": 243, "symmetry": "B2u", "relative_intensity": null, "raman_active": false, "kinetic_energy": "Fe 68%, Br 31%", "motion": "stretches Fe–Br symmetrically"}, {"frequency_cm-1": 244, "symmetry": "A1g", "relative_intensity": null, "raman_active": true, "kinetic_energy": "Fe 67%, Br 33%", "motion": "stretches Fe–Br symmetrically"}]}, "ground_state": {"method": "r²SCAN+U+rVV10", "program": "dft", "energy_above_hull_meV_per_atom": 0, "magnetic_order": "antiferromagnetic"}, "notes_on_the_results": {"notes": ["The Born charges, as means over directions and each element's atoms, are 1.35 for Cs, 2.67 for Fe and −1.04 for Br. A line's dipole needn't follow from the mean Born charges, since their principal values run from −1.65 to −0.58 for Br."]}, "run_times": {"this_property": ["r²SCAN+U+rVV10 finite-difference Γ-point phonons with their ground state (56 atoms, 8 k-points, spin-polarised): 10 min on 16 vCPUs (AMD EPYC).", "r²SCAN+U+rVV10 single point with Berry-phase polarisation, 29 runs (56 atoms, 24 k-points, spin-polarised): 41 s to 6.9 min each on 16 vCPUs, summing to 58 min.", "HSE06 single point (56 atoms, 4 k-points, spin-polarised): 92 s on 16 vCPUs (AMD EPYC).", "HSE06 DFPT permittivity and Born charges with their ground state (56 atoms, 4 k-points, further k-points of its own for the field's response, spin-polarised): 28 min on 32 vCPUs (Intel Xeon).", "Together these used 34 vCPU-hours."]}}